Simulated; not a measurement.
{"formula": "Ca3Ga8", "space_group": "Immm", "property": "orbital make-up of the electronic states", "method": {"name": "r²SCAN, with Löwdin's projections of the states", "program": "our DFT code", "known_error": "In our tests on 61 crystals, our DFT code and VASP agreed within 0.05 eV on a centre and 1 point on a share nine times in ten, but another choice of orbitals often changes a share by 10 to 60% of itself, and typically moves a centre by 0.1 eV, or by 0.3 for an early metal's d and 0.7 for a metal's p."}, "notes": ["Our DFT code projects the states on free atoms' orbitals, made orthogonal by Löwdin's method, and our own script averages over energy, so counts and shares are approximate.", "A shell's centre is the mean energy of the middle 80% of its filled states, over all its element's atoms, and its marks are the means around their 10% and 90% points. Its count includes its share of the bonds, so a formally empty shell has one too.", "Energies are from the Fermi level, and states are counted down to −17 eV. A shell may have gaps between its marks, so its centre is a mean and needn't be a level. Weight in a distant band can pull a mark far out, and the centre too.", "Densities of states are of both spins, and are converged to about 5%, except beside narrow peaks and in dips. Those at the Fermi level are averaged over about 0.1 eV, so beside a steep edge they take in its tail.", "The rest of the states lies in shells that aren't named, such as most elements' outer s, or in no orbital, as between the atoms. Most metals' empty p shells aren't projected on, so their neighbours' counts and shares take in part of that weight.", "The empty d shell of Ca is projected on for the shares, and not for the counts.", "The d shell of Ca is wide enough to take in part of the neighbours' states, so its weight at the Fermi level can be too high."], "values": {"filled_shells": {"Ga 4s": {"electrons_per_atom": 1.1, "centre_eV": -6.78, "lower_mark_eV": -9.7, "upper_mark_eV": -2.6}, "Ga 4p": {"electrons_per_atom": 2.5, "centre_eV": -3.03, "lower_mark_eV": -7.8, "upper_mark_eV": -0.6}}, "states_at_the_fermi_level_per_eV_per_atom": 0.32, "mean_states_per_eV_per_atom_in_ranges_from_the_fermi_level": {"−1.5 to 0 eV": 0.4, "−0.3 to 0 eV": 0.32, "0 to 0.3 eV": 0.28, "0 to 1.5 eV": 0.3}, "shares_at_the_fermi_level_percent": {"Ga 4p": 62, "Ca 3d": 28, "Ga 4s": 7, "the rest": 3}, "states_at_the_fermi_level_per_eV_per_atom_of_its_element": {"Ca 3d": 0.33, "Ga 4s": 0.03, "Ga 4p": 0.27}}, "structure": {"cell": {"a": 4.256, "b": 4.312, "c": 25.494}, "sites": [["Ca", "2a", 0, 0, 0], ["Ca", "4j", 0.5, 0, 0.1449], ["Ga", "4i", 0, 0, 0.2498], ["Ga", "4i", 0, 0, 0.4519], ["Ga", "4j", 0.5, 0, 0.309], ["Ga", "4j", 0.5, 0, 0.4054]], "relaxed_in": "r²SCAN", "starting_structure": "a calculated one from the Materials Project"}, "ground_state": {"method": "r²SCAN", "program": "our DFT code", "energy_above_hull_meV_per_atom": 4, "magnetic_order": "none"}, "notes_on_the_results": {"notes": ["Within 1.5 eV of the Fermi level the density of states, per eV and atom and averaged over about 0.1 eV, is highest (0.48) at −1.25 eV. Within 1.5 eV of the Fermi level it is lowest (0.24) at +0.30 eV."]}, "run_times": {"this_property": ["Our DFT code, r²SCAN single point with density of states, 2 runs (11 atoms, 9×9×9 k-mesh, 16×16×16 k-mesh for the density of states): 47 to 72 s each on 16 vCPUs.", "Of these, the runs added for the analysis of the shells used 13 vCPU-minutes.", "Of these, the runs added for the analysis of the Fermi level used 19 vCPU-minutes."]}}